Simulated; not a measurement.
{"formula": "ScMg14Zn", "space_group": "P4/mmm", "property": "plasma frequency and Fermi velocity", "method": {"name": "r²SCAN", "program": "The DFT code and BoltzTraP2 26.3.1", "known_error": "In our tests on 28 metals, its plasma frequencies missed the measured ones by 13% in the median and were mostly too high, most of all in the magnets Fe and FeSn, at 1.7 and 2.6 times the measured."}, "notes": ["BoltzTraP2 interpolated the bands from 2653 irreducible k-points. The sums over the Fermi surface are at 300 K, without spin–orbit coupling. The plasma frequency is Drude's, unscreened. All electrons are taken to have one mean free path λ, which isn't calculated. Correlations that make electrons heavier are left out."], "caution": "The crystal's structure or ground state is in some doubt; see the notes after the results.", "values": {"plasma_frequency_eV": 4.06, "rms_fermi_velocity_1e5_m_per_s": 5.74, "resistivity_times_mean_free_path_1e-16_ohm_m2": 18.6, "lowest_plasma_frequency_eV": 3.81, "highest_plasma_frequency_eV": 4.52, "resistivity_times_mean_free_path_along_best_axis_1e-16_ohm_m2": 15.3, "resistivity_times_mean_free_path_along_worst_axis_1e-16_ohm_m2": 20.9}, "structure": {"cell": {"a": 7.136, "c": 6.898}, "sites": [["Sc", "1a", 0, 0, 0], ["Mg", "1b", 0, 0, 0.5], ["Mg", "1d", 0.5, 0.5, 0.5], ["Mg", "2e", 0, 0.5, 0.5], ["Mg", "2f", 0, 0.5, 0], ["Mg", "8r", 0.2592, 0.2592, 0.2409], ["Zn", "1c", 0.5, 0.5, 0]], "relaxed_in": "r²SCAN", "starting_structure": "a calculated one from the Alexandria database"}, "ground_state": {"method": "r²SCAN", "program": "dft", "energy_above_hull_meV_per_atom": 62, "magnetic_order": "none"}, "notes_on_the_results": {"notes": ["The plasma frequency is 3.81 eV in the ab plane and 4.52 along c, with a root mean square of 4.06. On their own k-mesh, these sums have 0.42 states per eV and atom at the Fermi level.", "The resistivity times λ is 20.9 × 10⁻¹⁶ Ω m² in the ab plane and 15.3 along c, with a harmonic mean of 18.6.", "The remaining notes are on the crystal's structure and ground state.", "The crystal's relaxation moved far from the starting structure."]}, "run_times": {"this_property": ["r²SCAN single point with band energies, 12 runs (16 atoms, 128 k-points): from 8 s (bands at 30 k-points) to 65 s (bands at 1,327 k-points) on 16 vCPUs (AMD EPYC), summing to 5.5 min.", "BoltzTraP2, band interpolation and Boltzmann transport, 6 runs (16 atoms): from 3 s (12 bands, 30 irreducible k-points) to 44 s (14 bands, 2,653 irreducible k-points) on 4 vCPUs (AMD EPYC), summing to 82 s.", "Together these used 93 vCPU-minutes."]}}